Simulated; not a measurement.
{"material": "amorphous Al₈₄La₈Si₈ oxide", "family": "amorphous high-κ oxides", "design": {"base": "Al", "second": "La", "second_percent": 8, "third": "Si", "third_percent": 8, "fourth": null, "fourth_percent": 0, "nitrogen": 0}, "nominal_atomic_percent": {"Al": 33.07, "La": 3.15, "O": 60.63, "Si": 3.15}, "method": "One cell of this glass, which learned potentials quenched from the melt and DFT then relaxed. One cell's values scatter about the glass's. Springs kept the hot anions from pairing. So fast a quench leaves more disorder than a real glass has, and the composition may really crystallise or unmix. VASP then calculated the cells in r²SCAN+rVV10 at one k-point, without spin. A learned potential proposes how the ions follow a strain or a field, and directions in which it slides are pinned. That can leave one cell's modulus a fifth too high. The moduli are Voigt's averages, an upper bound. Neighbours are counted within 1.32 times the cation's usual distance to its three nearest anions, and their means are over the cations. The mean bond length averages each kind of bond's median. The formation energy is from the elements' crystals and molecules, with no correction. The electrons' responses are plain r²SCAN's. The spectrum is of independent electrons on a finer mesh, with the empty bands raised by HSE06's shift. Tauc's line is fitted where α is 30,000 to 200,000 per cm, and no gap is given where it ends well below the cells' lowest transitions. The index is at 633 nm, from ε∞ in a finite field, with that spectrum's dispersion.", "check_against_measurements": {"summary": "Against measurements on dense films and bulk glasses of oxides and oxynitrides, this method's mean error, and its root-mean-square error in a change, were: density 1% low and 5% (45 cases); Young's modulus 18% low and 21% (29 cases); index 1% high and 3% (34 cases); dielectric constant κ 3% low and 37% (76 cases); Tauc gap 13% low and 23% (31 cases, and 1 with no value). Over amorphous materials of all sorts, they were 1% high and 2% for 50 bond lengths, and 1% high and 13% for 53 coordination numbers. No formation energy or thermal conductivity was compared.", "properties": {"density": {"bar": "met", "least_change_taken_as_resolved": "12%"}, "Young's modulus": {"bar": "missed, with an error in a change of 21% (23% among films), against a bar of 11% and 64% for predicting no change", "least_change_taken_as_resolved": "26%"}, "refractive index": {"bar": "missed, with an error in a change of 4.1% among films, against a bar of 3.5% and 19% for predicting no change", "least_change_taken_as_resolved": "7%"}, "dielectric constant κ": {"bar": "missed, with an error in a change of 37% (45% among films), against a bar of 15% and 90% for predicting no change", "least_change_taken_as_resolved": "57%"}, "Tauc gap": {"bar": "missed, with an error in a change of 23%, against a bar of 9% and 39% for predicting no change", "least_change_taken_as_resolved": "26%"}, "mean bond length": {"bar": "missed, with an error in a change of 2.7% among films, against a bar of 2% and 22% for predicting no change", "least_change_taken_as_resolved": "4%"}, "mean coordination number": {"bar": "missed, with an error in a change of 13% (15% among films), against a bar of 10% and 69% for predicting no change", "least_change_taken_as_resolved": "17%"}}}, "atoms_in_the_cell": {"Al": 33, "La": 3, "O": 60, "Si": 3}, "density_g_per_cm3": 3.61, "youngs_modulus_gpa": 133.633, "mean_coordination": 4.821, "mean_bond_length_angstrom": 1.885, "formation_energy_ev_per_atom": -3.262, "static_dielectric_constant": 10.292, "refractive_index": 1.722, "tauc_gap_ev": 6.545, "bulk_modulus_gpa": 101.68, "shear_modulus_gpa": 52.161, "electronic_dielectric_constant": 2.924, "hse06_gap_between_levels_at_gamma_ev": 5.768, "failures": [], "structure_from_the_learned_potential": {"cubic_cell_side_angstrom": 10.294, "positions_angstrom": {"Al": [[10.246, 6.262, 4.068], [8.677, 9.346, 0.604], [5.987, 9.877, 5.829], [7.928, 4.185, 2.811], [7.922, 3.779, 9.976], [8.882, 6.6, 1.204], [1.996, 4.634, 2.371], [2.926, 9.962, 4.817], [0.029, 6.367, 7.225], [0.3, 9.421, 2.656], [7.563, 1.458, 2.083], [7.872, 4.937, 5.63], [6.381, 7.519, 1.195], [2.448, 6.824, 5.697], [4.962, 4.198, 8.913], [9.39, 9.369, 7.935], [3.998, 6.763, 0.204], [1.902, 9.301, 7.566], [3.698, 7.981, 2.948], [2.972, 2.492, 0.458], [2.46, 3.712, 4.961], [5.707, 9.94, 2.757], [0.324, 3.1, 7.74], [4.702, 2.713, 3.214], [2.613, 6.4, 8.368], [4.681, 5.355, 6.092], [0.781, 0.744, 9.922], [0.592, 4.683, 9.903], [1.379, 7.299, 1.109], [2.692, 0.328, 2.106], [6.671, 7.329, 4.2], [5.021, 5.392, 2.571], [7.057, 1.035, 9.425]], "La": [[7.141, 6.816, 8.108], [3.55, 1.812, 7.243], [10.227, 1.818, 4.589]], "O": [[8.319, 4.824, 1.187], [3.842, 2.643, 4.796], [6.164, 4.102, 3.064], [0.631, 9.779, 8.689], [7.227, 0.746, 6.132], [6.64, 4.72, 9.201], [2.296, 0.815, 0.443], [9.374, 2.168, 6.869], [9.55, 3.737, 9.228], [5.952, 8.834, 7.301], [1.498, 0.382, 3.502], [3.792, 6.632, 6.987], [7.435, 2.202, 0.445], [9.57, 9.677, 6.234], [2.39, 7.398, 9.842], [5.015, 6.8, 3.641], [7.798, 7.656, 0.122], [8.109, 7.754, 5.225], [9.291, 7.633, 8.004], [0.774, 6.031, 5.584], [8.849, 5.36, 6.984], [1.58, 7.582, 7.236], [8.609, 2.566, 2.935], [4.163, 2.771, 9.523], [5.56, 0.217, 9.318], [1.753, 3.895, 0.73], [9.989, 0.293, 0.988], [3.474, 9.572, 8.239], [0.066, 8.068, 4.084], [1.899, 0.112, 6.205], [9.788, 8.185, 1.526], [3.722, 4.257, 2.604], [5.163, 7.838, 9.519], [1.917, 8.854, 1.923], [6.228, 9.091, 4.259], [3.615, 1.901, 2.024], [7.393, 3.295, 5.672], [4.761, 3.995, 7.174], [1.303, 3.599, 3.654], [4.387, 0.191, 5.758], [1.153, 5.223, 8.246], [3.225, 5.289, 5.055], [3.09, 6.644, 1.804], [2.836, 8.135, 4.594], [8.331, 10.067, 9.2], [0.091, 6.21, 0.247], [1.524, 3.107, 6.352], [5.464, 6.034, 1.004], [8.769, 5.177, 4.088], [1.253, 2.126, 8.872], [0.837, 6.01, 2.589], [6.359, 5.925, 5.66], [7.159, 2.307, 8.233], [3.9, 9.899, 3.234], [3.791, 5.435, 9.334], [7.487, 7.028, 2.565], [6.003, 1.402, 2.963], [7.329, 10.04, 1.584], [5.104, 8.58, 1.743], [9.14, 10.083, 3.703]], "Si": [[4.984, 9.189, 8.616], [9.181, 8.916, 4.873], [7.726, 2.141, 6.73]]}}, "structure_relaxed_by_dft": {"cubic_cell_side_angstrom": 10.265, "positions_angstrom": {"Al": [[10.178, 6.27, 4.052], [8.652, 9.298, 0.58], [5.966, 9.837, 5.833], [7.932, 4.154, 2.781], [7.892, 3.718, 9.908], [8.86, 6.555, 1.191], [2.038, 4.709, 2.349], [2.921, 9.93, 4.814], [0.013, 6.348, 7.203], [0.309, 9.413, 2.623], [7.594, 1.397, 2.117], [7.837, 4.906, 5.612], [6.349, 7.516, 1.164], [2.421, 6.807, 5.686], [4.95, 4.198, 8.898], [9.335, 9.365, 7.891], [3.964, 6.736, 0.227], [1.871, 9.283, 7.538], [3.637, 7.95, 2.932], [2.995, 2.493, 0.482], [2.478, 3.71, 4.918], [5.682, 9.9, 2.76], [0.345, 3.114, 7.704], [4.735, 2.69, 3.217], [2.594, 6.389, 8.352], [4.667, 5.359, 6.066], [0.774, 0.77, 9.882], [0.604, 4.642, 9.879], [1.32, 7.283, 1.087], [2.717, 0.326, 2.103], [6.655, 7.304, 4.181], [5.033, 5.363, 2.584], [7.022, 1.034, 9.435]], "La": [[7.123, 6.787, 8.088], [3.537, 1.821, 7.223], [10.237, 1.85, 4.568]], "O": [[8.297, 4.792, 1.161], [3.849, 2.625, 4.787], [6.176, 4.077, 3.069], [0.605, 9.77, 8.656], [7.166, 0.737, 6.256], [6.617, 4.726, 9.192], [2.269, 0.835, 0.464], [9.364, 2.185, 6.838], [9.538, 3.7, 9.204], [5.907, 8.762, 7.276], [1.498, 0.388, 3.475], [3.767, 6.617, 6.972], [7.417, 2.175, 0.495], [9.525, 9.68, 6.19], [2.369, 7.383, 9.831], [4.993, 6.788, 3.629], [7.781, 7.623, 0.11], [8.112, 7.71, 5.183], [9.258, 7.625, 7.961], [0.75, 6.033, 5.555], [8.822, 5.325, 6.965], [1.557, 7.561, 7.224], [8.623, 2.549, 2.932], [4.186, 2.762, 9.513], [5.524, 0.238, 9.244], [1.786, 3.897, 0.731], [9.953, 0.293, 0.982], [3.433, 9.528, 8.229], [0.067, 8.079, 4.038], [1.874, 0.124, 6.177], [9.795, 8.159, 1.476], [3.742, 4.219, 2.606], [5.145, 7.823, 9.524], [1.955, 8.804, 1.932], [6.236, 9.069, 4.261], [3.684, 1.862, 2.007], [7.332, 3.273, 5.682], [4.752, 4.005, 7.155], [1.323, 3.629, 3.613], [4.366, 0.173, 5.768], [1.146, 5.19, 8.21], [3.213, 5.292, 5.028], [3.02, 6.544, 1.82], [2.803, 8.109, 4.583], [8.283, 10.037, 9.169], [0.076, 6.178, 0.201], [1.534, 3.119, 6.31], [5.432, 6.022, 1.018], [8.737, 5.142, 4.078], [1.283, 2.127, 8.82], [0.755, 6.003, 2.553], [6.34, 5.917, 5.635], [7.216, 2.359, 8.294], [3.896, 9.868, 3.255], [3.77, 5.426, 9.312], [7.467, 7.012, 2.54], [6.034, 1.374, 3.004], [7.285, 9.968, 1.559], [5.045, 8.548, 1.734], [9.09, 10.082, 3.65]], "Si": [[4.951, 9.153, 8.587], [9.145, 8.914, 4.829], [7.715, 2.152, 6.759]]}}, "run_times": ["melt and quench on the learned potential PET-MAD-S 1.6 (with VASP's single points, to correct its pressure), 6 runs (99 to 102 atoms): 5,154 to 5,393 s each on 4 vCPUs (AMD EPYC).", "r²SCAN+rVV10 relaxation in VASP, 6 runs (99 to 102 atoms): 224 to 753 s each on 16 vCPUs (AMD EPYC, Intel Xeon).", "r²SCAN response to a field in VASP, 4 runs (99 atoms): 812 to 1,371 s each on 16 vCPUs (AMD EPYC, Intel Xeon).", "r²SCAN+rVV10 force constants in VASP, 4 runs (99 atoms): 388 to 734 s each on 16 vCPUs (AMD EPYC, Intel Xeon).", "r²SCAN+rVV10 elastic constants in VASP, 6 runs (99 to 102 atoms): 629 to 1,100 s each on 16 vCPUs (AMD EPYC, Intel Xeon).", "HSE06 levels in VASP, 4 runs (99 atoms): 94 to 163 s each on 16 vCPUs (AMD EPYC, Intel Xeon).", "r²SCAN optical spectrum in VASP, 4 runs (99 atoms): 333 to 760 s each on 16 vCPUs (AMD EPYC, Intel Xeon)."]}